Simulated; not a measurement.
{"formula": "Sr2ScTaO6", "space_group": "P2_1/c", "property": "point defect", "of": {"defect": "La on Sr's site"}, "method": {"name": "HSE06 supercell at one k-point, with the atoms held where r²SCAN left them after a search in PBEsol, and corrected for its size", "program": "VASP 6.6.1, with our DFT code for the band gap and the permittivities, and pydefect 0.10.1 for the correction"}, "notes": ["Charges from +1 to −1 were calculated, in a supercell of 80 atoms whose images lie 11.4 Å apart. There, at one mean-value k-point, away from Γ, VASP relaxed ten defect structures with PBEsol, and then, with r²SCAN, the best at each charge that the defect held. A relaxation stops, often at its first step in the second functional, once it is predicted to gain under 4 meV more in the first or 8 meV in the second, and that gain is counted. One that runs out of steps may have up to 50 meV left. The size correction (after Kumagai and Oba) uses a static permittivity of 30 to 36 by axis.", "Only the nearest neighbours are listed, so longer bonds may be left out.", "A shallow level's depth isn't the hybrid's own, since the model takes its mass and permittivity from the study in r²SCAN. In such a compound of Ta, HSE06's gap may be too wide as well as too narrow, and the levels' depths err with it.", "The remaining notes are on the crystal's structure and ground state.", "In a wide-gap oxide of Ti, V, Nb, Ta, Mo or W, the gap in r²SCAN is typically 0 to 15% below the measured edge of absorption, by our tests."], "caution": "Some of these results are doubtful; see the notes after them.", "values": {"host_band_gap_eV": 5.09, "stable_charges": [1, 0], "further_charges_may_be_stable": true, "transition_levels": [{"charges": "+1/0", "above_valence_band_eV": 5.09, "below_conduction_band_eV": 0.0, "kind": "shallow donor"}]}, "structure": {"cell": {"a": 5.703, "b": 5.704, "c": 9.862, "beta": 125.28}, "sites": [["Sr", "4e", 0.2539, 0.0201, 0.7499], ["Sc", "2a", 0, 0, 0], ["Ta", "2d", 0.5, 0, 0.5], ["O", "4e", 0.197, 0.0098, 0.2569], ["O", "4e", 0.2619, 0.7173, 0.0309], ["O", "4e", 0.3153, 0.2299, 0.0316]], "relaxed_in": "r²SCAN", "starting_structure": "a calculated one from the Materials Project"}, "ground_state": {"method": "r²SCAN", "program": "our DFT code", "energy_above_hull_meV_per_atom": 0, "magnetic_order": "none"}, "notes_on_the_results": {"notes": ["VASP then ran HSE06 on two of the defect's structures and on the perfect cell, with the atoms held. Those are the states that were stable in r²SCAN or might become so, with any other spin that lay lowest in PBEsol but that neither of the two could hold, and the hybrid hasn't tested any other charge. The valence-band top is the perfect cell's highest level, moved by r²SCAN's step from its k-point to the true top, and the gap of 5.1 eV is HSE06's by our DFT code. These values leave out spin–orbit coupling, which narrows the ground state's gap by 0.06 eV.", "As the Fermi level rises through the gap, the defect's charge goes from +1 to 0. (+1/0) is shallow: no deeper state of its electron was found, and a hydrogen-like model with a calculated band mass of 0.73 free-electron masses binds it by under 0.01 eV. No negative state was found to be stable in the gap (but no starting structure put a second electron into the first one's distortion).", "Counting from the valence-band top, the study from r²SCAN's energies, in the same gap, has (+1/0) at 4.82 eV. That study's energy at a charge of 0 isn't plain r²SCAN's, whose self-interaction tends to spread a carrier. The trapped electron's energy is taken from its orbital, as calculated in the same structure without that carrier. Not all of that study's levels are settled.", "At a charge of +1, it has 9 O at 2.46 to 3.05 Å, where Sr had 9 O at 2.54 to 3.04 Å.", "Where La has a partly filled d or f shell, its levels are less sure, since its structures and spins come from semilocal functionals, and a hybrid too can misplace such a shell. At a charge of −1 the extra electrons spread widely from each of the search's usual starting structures that settled in PBEsol, whose conduction band lies too low. So four distorted starting structures were relaxed again at a k-point where that band lies 0.21 eV higher. None gave a settled structure with those electrons localised in the gap. A DX centre isn't ruled out."], "on_the_method": {"known_error": "Twenty donors' levels were 0.13 eV from measured ones on average, but the eight deeper than 0.1 eV were 0.3 off and the worst 1.2."}}, "run_times": {"this_property": ["Our DFT code, r²SCAN single point (20 atoms, 36 k-points): 6 s on 4 vCPUs (Intel Xeon 6975P-C).", "Our DFT code, HSE06 single point with band energies (20 atoms, 24 k-points, bands at 3 k-points): 56 s on 16 vCPUs (AMD EPYC).", "Our DFT code, r²SCAN single point with band energies (20 atoms, 80 k-points, bands at 4 k-points): 27 s on 4 vCPUs (Intel Xeon).", "Our DFT code, r²SCAN DFPT Γ-point phonons, permittivity and Born charges with their ground state (20 atoms, 36 k-points, further k-points of its own for the field's response): 39 s on 16 vCPUs (AMD EPYC).", "pydefect, finite-size charge corrections, 16 runs: 2 to 3 s each on 4 vCPUs (Intel Xeon), summing to 34 s.", "Its runs, timed or not, include those on the perfect crystal, and the semilocal search for the defect's structures."]}}